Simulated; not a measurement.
{"formula": "SiC", "space_group": "F-43m", "property": "lattice thermal conductivity", "of": {"temperature_K": 600}, "method": {"name": "the phonons' Boltzmann equation with three-phonon, four-phonon and isotope scattering, and wave-like tunnelling between branches, on forces from r²SCAN", "program": "The DFT code, phono3py 4.13 and FourPhonon 1.3, with our own scripts for the force constants", "known_error": "In our test of r²SCAN near 300 K on 44 crystals that are bonded in three dimensions, it lay typically 13% above single crystals' measured values and 50% above polycrystals', and one in ten was off by a factor of 2."}, "notes": ["The conductivity is a mean over directions, for the perfect lattice as it is at 0 K, whether or not that survives to this temperature.", "The force constants were fitted to the forces in 76 randomly displaced supercells, with Born charges found by perturbation theory with r²SCAN.", "The strongest bonds set the cubic forces' share, which says little of a loosely held atom.", "The carriers' medians are weighted by the heat that each mode carries, and that of the free path needn't be the product of the other two. These medians follow whichever modes still carry the heat, so more scattering can raise them.", "Branches are counted from the lowest at each wavevector.", "The phonons' mesh has 9,261 wavevectors, and a listed mode's share of the heat is that of all its equivalent wavevectors together. The modes nearest Γ also stand for the longer waves that the mesh misses, so their shares, and those of the lowest frequencies, depend on the mesh.", "Tunnelling between branches is in the conductivity, and is left out of the shares of the heat and of the medians. Tunnelling isn't calculated again for any figure in grains, with one isotope or without four-phonon scattering.", "The grains' walls are taken to scatter every phonon.", "Wavevectors q are in the reciprocal axes of the conventional cell.", "The remaining notes are on the crystal's structure and ground state.", "The gap in r²SCAN is typically 20 to 30% too narrow, by our tests."], "caution": "The crystal's structure or ground state is in some doubt; see the notes after the results.", "values": {"conductivity_W_per_m_K": 200, "isotopically_pure_conductivity_W_per_m_K": 210, "conductivity_in_100_nm_grains_W_per_m_K": 81, "lattice_thermal_diffusivity_mm2_per_s": 59, "isochoric_heat_capacity_MJ_per_m3_K": 3.33, "heat_carriers": {"median_free_path_nm": 130, "median_speed_km_per_s": 7.0, "median_lifetime_ps": 19, "percent_of_heat_capacity_that_carries_half_the_heat": 2.5}, "frequency_below_which_heat_is_carried_cm-1": {"50%": 221, "90%": 397}, "percent_of_heat_by_frequency_cm-1": {"0 to 50": 11, "50 to 100": 13, "100 to 150": 10, "150 to 200": 12, "200 to 250": 9, "250 to 300": 17, "300 to 350": 11, "350 to 400": 7, "400 to 450": 4, "450 to 500": 2, "over 500": 4}, "percent_of_heat_by_branch": {"1": 42, "2": 35, "3": 22, "4": 0, "5": 0, "6": 1}, "modes_that_carry_the_most_heat": [{"branch": 1, "at": "q = (1/21, 1/21, 1/21)", "equivalent_wavevectors": 8, "frequency_cm-1": 46, "speed_km_per_s": 7.2, "lifetime_ps": 680, "percent_of_heat": 5.7}, {"branch": 2, "at": "q = (1/21, 1/21, 1/21)", "equivalent_wavevectors": 8, "frequency_cm-1": 46, "speed_km_per_s": 7.2, "lifetime_ps": 680, "percent_of_heat": 5.7}, {"branch": 1, "at": "q = (2/21, 2/21, 0)", "equivalent_wavevectors": 12, "frequency_cm-1": 68, "speed_km_per_s": 6.5, "lifetime_ps": 390, "percent_of_heat": 3.0}, {"branch": 2, "at": "q = (2/21, 0, 0)", "equivalent_wavevectors": 6, "frequency_cm-1": 64, "speed_km_per_s": 8.6, "lifetime_ps": 340, "percent_of_heat": 2.9}, {"branch": 1, "at": "q = (2/21, 0, 0)", "equivalent_wavevectors": 6, "frequency_cm-1": 64, "speed_km_per_s": 8.6, "lifetime_ps": 340, "percent_of_heat": 2.9}, {"branch": 3, "at": "q = (2/21, 0, 0)", "equivalent_wavevectors": 6, "frequency_cm-1": 84, "speed_km_per_s": 11, "lifetime_ps": 120, "percent_of_heat": 1.8}, {"branch": 1, "at": "q = (5/21, 1/7, 1/21)", "equivalent_wavevectors": 48, "frequency_cm-1": 148, "speed_km_per_s": 7.1, "lifetime_ps": 59, "percent_of_heat": 1.8}, {"branch": 3, "at": "q = (1/7, 1/21, 1/21)", "equivalent_wavevectors": 24, "frequency_cm-1": 150, "speed_km_per_s": 12, "lifetime_ps": 34, "percent_of_heat": 1.8}], "heat_capacity_weighted_anharmonic_linewidth_percent_of_frequency": 0.37, "cubic_forces_at_classical_thermal_displacements_percent_of_harmonic": 14, "four_phonon_percent_of_heat_carrying_phonons_scattering": 4, "tunnelling_percent_of_conductivity": 1}, "structure": {"cell": {"a": 4.356}, "sites": [["Si", "4a", 0, 0, 0], ["C", "4c", 0.25, 0.25, 0.25]], "relaxed_in": "r²SCAN", "starting_structure": "a measured one from the Crystallography Open Database"}, "measured": ["The measured thermal conductivity of the lattice is 500 W/(m K), a lower bound, at room temperature, by time-domain thermoreflectance, on a single crystal (Cheng et al., Nature Communications, 2022).", "Defects scatter too, so a real sample's value tends to lie below a perfect crystal's."], "ground_state": {"method": "r²SCAN", "program": "dft", "energy_above_hull_meV_per_atom": 0, "magnetic_order": "none"}, "notes_on_the_results": {"notes": ["The conductivity would be 5% higher without four-phonon scattering, and 5% lower in the relaxation-time approximation.", "Our own correction for the longest sound waves, which phono3py's mesh samples poorly, gives 9% of the conductivity.", "A separate calculation of its harmonic spectrum, by frozen waves, found no imaginary mode at its own wavevectors.", "The remaining notes are on the crystal's structure and ground state.", "One structure of this formula that might lie lower, SiC (space group R3m, with 98 atoms in its primitive cell), went uncalculated, so the energy above the hull may be too low."]}, "run_times": {"this_property": ["Drawing of randomly displaced supercells: 1 s on 4 vCPUs (AMD EPYC).", "r²SCAN single point, 76 runs: from 7 s (20 atoms, 3×3×3 k-mesh) to 25 s (30 atoms, 18 k-points) on 4 vCPUs, summing to 17 min.", "r²SCAN single point, 4 runs (30 atoms): from 5 s (60 k-points) to 14 s (50 k-points) on 16 vCPUs (AMD EPYC), summing to 31 s.", "r²SCAN DFPT permittivity and Born charges with their ground state (2 atoms, 432 k-points, 576-point k-mesh for the field's response in a reduced basis): 7 s on 4 vCPUs (Intel Xeon).", "phono3py and FourPhonon, phonon Boltzmann transport with three-phonon scattering and randomly sampled four-phonon processes, after a fit of force constants to given forces (2 atoms, 9,261 three-phonon q-points): 1.7 min on 16 vCPUs (AMD EPYC).", "Together these used 1.7 vCPU-hours."]}}